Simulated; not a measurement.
{"formula": "RbOs2O6", "space_group": "Fd-3m", "property": "magnetic ground state among collinear orders", "method": {"name": "r²SCAN", "program": "dft", "known_error": "On oxides and halides that come out as metals without a U in our tests, it told rightly whether a magnet has a net moment or is an antiferromagnet in 25 of 44, and gave moments to 32 of 38 that have no magnetic order. Its competing phases and elements may have used one too. Put on one zero, their energies agreed within 0.13 meV per atom in nine of ten, but about one magnetic run in fifty ended in another state."}, "notes": ["The moments are spins alone, and a site's is that within a sphere whose radius is about 0.4 of its atom's shortest bond. That holds only a third to three quarters of a 4d or 5d ion's spin.", "The values with spin–orbit coupling rest on a further run, with no atom moved and the spins started along c. All the others leave it out.", "Without a U, r²SCAN can turn an insulating oxide or halide with moments into a metal.", "The magnetic orders were compared without spin–orbit coupling, which is strong on Os, and can change which is lowest.", "r²SCAN can give a metal moments that are too large, or that the real one lacks, and can choose the wrong order."], "caution": "Some of these results are doubtful; see the notes after them.", "values": {"magnetic_order": "antiferromagnetic", "kind_of_order_is_decided_in_this_method": true, "net_moment_μB_per_formula_unit": 0.0, "site_moments_μB": {"Os": [0.66, -0.66], "O": [0.05, -0.05, 0.0]}, "with_spin_orbit": {"sizes_of_spin_moments_μB": {"Os": 0.59}}, "without_it_on_the_same_k_points": {"sizes_of_spin_moments_μB": {"Os": 0.65}}, "list_of_orders": [{"order": "spins opposed in 2/3 of the Os–Os pairs at 3.58 Å and 2/3 at 6.19 Å", "energy_meV_per_magnetic_atom": -45}, {"order": "the ground state's order (spins opposed in 2/3 of the Os–Os pairs at 3.58 Å and 1/3 at 6.19 Å)", "energy_meV_per_magnetic_atom": -42}, {"order": "spins opposed in 1/3 of the Os–Os pairs at 3.58 Å and 2/3 at 6.19 Å", "energy_meV_per_magnetic_atom": -21}, {"order": "spins opposed in half of the Os–Os pairs at 3.58 Å and half at 6.19 Å (0.8 μB on Os)", "energy_meV_per_magnetic_atom": -12.1}, {"order": "no moments", "energy_meV_per_magnetic_atom": 0}]}, "structure": {"origin_choice": 2, "cell": {"a": 10.113}, "sites": [["Rb", "8a", 0.125, 0.125, 0.125], ["Os", "16d", 0.5, 0.5, 0.5], ["O", "48f", 0.434, 0.125, 0.125]], "relaxed_in": "r²SCAN", "starting_structure": "a measured one from the Crystallography Open Database"}, "ground_state": {"method": "r²SCAN", "program": "dft", "energy_above_hull_meV_per_atom": 0}, "notes_on_the_results": {"notes": ["By their coarse meshes of k-points, the list's energies can be several meV off.", "Spins are opposed in 2/3 of the Os–Os pairs at 3.58 Å. The spins form (210) layers 1.1 Å apart, two up and two down.", "This is the lowest state found from seven collinear starts. The list's distances and energies, per Os, are from rougher runs with fewer k-points, on the structure to which parallel spins first relaxed. With the two compared states relaxed and with the full k-points, this state lies 56 meV per Os below the state without moments. The order that is lowest in the list has no final run to set against this one, so the pattern of the opposed spins is in doubt.", "The state without moments gains 7.0 meV per Os by a distortion that changes the crystal's symmetry, to which an opposed order led, and the comparison allows for that.", "In its magnetic order, a distortion shifts atoms by up to 0.08 Å, which is averaged out in the structure that is given. Before that averaging, Os has 6 O (2 at 1.90, 2 at 1.91 and 2 at 1.92 Å).", "Spin–orbit coupling takes the ground state's density of states at the Fermi level from 0.25 to 0.33 per eV per atom."]}}